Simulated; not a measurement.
{"formula": "PuPd6Au", "space_group": "P4/mmm", "property": "Bader charges", "method": {"name": "r²SCAN, with Bader's analysis of the density", "program": "our DFT code", "known_error": "In our tests on over 100 crystals, our DFT code's and VASP's mean charges of an element differed by 0.01 e in the median, and by about 0.3 e at most, in perchlorates, where our DFT code's match a calculation with all the electrons."}, "notes": ["A Bader charge is not an oxidation state: in a salt it's usually smaller, and in an alloy it also counts how the atoms share the space.", "Our own script averages the atoms' charges, and gives any maximum of the density on a bond between two like atoms of a non-metal or metalloid to those atoms.", "Electrons between the atoms, as in an electride, count as an atom's unless the density has a maximum there.", "The values leave out spin–orbit coupling.", "The remaining notes are on the crystal's structure and ground state.", "A partly filled 5f shell has several states in r²SCAN, and a calculation can end in one that is up to 0.1 eV per atom above the lowest, with another gap and another ranking of the magnetic orders. In our tests, r²SCAN's volumes for metals with moments on plutonium ran from 6% too small to 10% too large.", "The ground state's moments on plutonium are the spins alone, without the orbital moments that spin–orbit coupling brings. The real moments on plutonium, and their order, may be quite different, and in many such metals they vanish.", "DFT can miss strong correlation in the 5f bands of plutonium, so the real states at the Fermi level may be quite different.", "r²SCAN can give a metal moments that are too large, or that the real one lacks, and can choose the wrong order."], "caution": "The crystal's structure or ground state is in some doubt; see the notes after the results.", "values": {"mean_charges_e": {"Pu": 1.47, "Pd": -0.21, "Au": -0.22}, "mean_basin_volumes_Å3": {"Pu": 16.9, "Pd": 16.1, "Au": 18.1}}, "structure": {"cell": {"a": 5.672, "c": 4.088}, "sites": [["Pu", "1a", 0, 0, 0], ["Pd", "2f", 0, 0.5, 0], ["Pd", "4k", 0.2507, 0.2507, 0.5], ["Au", "1c", 0.5, 0.5, 0]], "relaxed_in": "r²SCAN", "starting_structure": "a calculated one from the Alexandria database"}, "ground_state": {"method": "r²SCAN", "program": "our DFT code", "energy_above_hull_meV_per_atom": 0, "magnetic_order": "antiferromagnetic"}, "notes_on_the_results": {"notes": ["The remaining notes are on the crystal's structure and ground state.", "Spin–orbit coupling takes the ground state's density of states at the Fermi level from 0.35 to 0.65 per eV per atom. So large a change may come from a sharp peak, and is then unreliable."]}, "run_times": {"this_property": ["Our DFT code, r²SCAN single point with Bader charges (16 atoms, 324 k-points, spin-polarised): 35 s on 16 vCPUs (Intel Xeon)."]}}